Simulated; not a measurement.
{"formula": "Ni2AuAl", "space_group": "P4/mmm", "property": "Bader charges", "method": {"name": "r²SCAN, with Bader's analysis of the density", "program": "our DFT code", "known_error": "In our tests on over 100 crystals, our DFT code's and VASP's mean charges of an element differed by 0.01 e in the median, and by about 0.3 e at most, in perchlorates, where our DFT code's match a calculation with all the electrons."}, "notes": ["A Bader charge is not an oxidation state: in a salt it's usually smaller, and in an alloy it also counts how the atoms share the space.", "Our own script averages the atoms' charges, and gives any maximum of the density on a bond between two like atoms of a non-metal or metalloid to those atoms.", "Electrons between the atoms, as in an electride, count as an atom's unless the density has a maximum there.", "The values leave out spin–orbit coupling."], "structure": {"cell": {"a": 2.873, "c": 6.202}, "sites": [["Ni", "2g", 0, 0, 0.2813], ["Au", "1c", 0.5, 0.5, 0], ["Al", "1d", 0.5, 0.5, 0.5]], "relaxed_in": "r²SCAN", "starting_structure": "a calculated one from the Alexandria database"}, "values": {"mean_charges_e": {"Ni": -0.77, "Au": -0.39, "Al": 1.94}, "mean_basin_volumes_Å3": {"Ni": 14.1, "Au": 17.5, "Al": 5.5}}, "ground_state": {"method": "r²SCAN", "program": "our DFT code", "energy_above_hull_meV_per_atom": 71, "magnetic_order": "none"}, "notes_on_the_results": {"notes": ["The remaining notes are on the crystal's structure and ground state.", "The crystal's relaxation began in space group Pmmm with 4 atoms in the primitive cell, and ended within 0.03 Å of the higher symmetry of space group P4/mmm."]}, "run_times": {"this_property": ["Our DFT code, r²SCAN single point with Bader charges (4 atoms, 4,046 k-points): 43 s on 4 vCPUs (Intel Xeon)."]}}